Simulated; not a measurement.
{"formula": "Mg8B5N10I", "space_group": "Imma", "property": "spin–orbit splittings at the band edges", "method": {"name": "r²SCAN with spin–orbit coupling", "program": "dft", "known_error": "In our tests on 11 semiconductors with no atom heavier than tellurium, r²SCAN's split-off energies were typically 5% under the measured ones (in Carrier and Wei, arXiv:cond-mat/0403409), while its gaps are usually too narrow, and its spin splittings have had only one test against measurement (Sakano et al., arXiv:1205.3005)."}, "notes": ["The bands, and so the gap, were made self-consistent with spin–orbit coupling, with no atom moved.", "The crystal has an inversion, which with time reversal keeps every level twofold, so no band's spins are split.", "Coordinates of k are in the reciprocal axes of the conventional cell.", "The remaining notes are on the crystal's structure and ground state.", "The gap in r²SCAN is typically 20 to 30% too narrow, by our tests."], "values": {"r²SCAN_gap_without_the_coupling_eV": 3.18, "r²SCAN_gap_with_the_coupling_eV": 3.18, "valence_top_at": "zone-boundary point k = (0, 1, 0)", "conduction_bottom_at": "Γ", "valence_spin_splitting_meV": 0, "valence_spin_splitting_coefficient_α_eV_Å": 0, "conduction_spin_splitting_meV": 0, "conduction_spin_splitting_coefficient_α_eV_Å": 0}, "structure": {"cell": {"a": 9.347, "b": 13.526, "c": 11.18}, "sites": [["Mg", "8f", 0.2487, 0, 0], ["Mg", "8g", 0.25, 0.0657, 0.25], ["Mg", "8g", 0.25, 0.6452, 0.25], ["Mg", "8i", 0.2039, 0.25, 0.0252], ["B", "4e", 0, 0.25, 0.8463], ["B", "8h", 0, 0.0443, 0.6481], ["B", "8h", 0, 0.1138, 0.0994], ["N", "8i", 0.1425, 0.25, 0.8492], ["N", "16j", 0.1424, 0.0432, 0.65], ["N", "16j", 0.1431, 0.1152, 0.0972], ["I", "4e", 0, 0.25, 0.4031]], "relaxed_in": "r²SCAN", "starting_structure": "a measured one from the Crystallography Open Database"}, "ground_state": {"method": "r²SCAN", "program": "dft", "energy_above_hull_meV_per_atom": 13, "magnetic_order": "none"}, "notes_on_the_results": {"notes": ["Without the coupling, neither edge is a threefold level that lies clear of the other bands, so no split-off energy is given."]}, "run_times": {"this_property": ["r²SCAN+SOC single point with band energies (48 atoms, 16 k-points, with a search for the band edges over many further k-points): 37 s on 16 vCPUs (AMD EPYC)."]}}